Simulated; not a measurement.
{"formula": "LaTaO4", "space_group": "P2_1/c", "property": "orbital make-up of the electronic states", "method": {"name": "r²SCAN, with Löwdin's projections of the states", "program": "our DFT code", "known_error": "In our tests on 61 crystals, our DFT code and VASP agreed within 0.05 eV on a centre and 1 point on a share nine times in ten, but another choice of orbitals often changes a share by 10 to 60% of itself, and typically moves a centre by 0.1 eV, or by 0.3 for an early metal's d and 0.7 for a metal's p."}, "notes": ["Our DFT code projects the states on free atoms' orbitals, made orthogonal by Löwdin's method, and our own script averages over energy, so counts and shares are approximate.", "A shell's centre is the mean energy of the middle 80% of its filled states, over all its element's atoms, and its marks are the means around their 10% and 90% points. Its count includes its share of the bonds, so a formally empty shell has one too.", "What a shell has below the lowest energy that is counted, as in the 2s bands of N, O and F, is left out, so its count can be short.", "Energies are from the valence-band top, and states are counted down to −12 eV. A shell may have gaps between its marks, so its centre is a mean and needn't be a level. Weight in a distant band can pull a mark far out, and the centre too.", "The shares of the highest filled and the lowest empty state are means over any states that are degenerate with them. Those within 0.3 eV can differ, since a flatter band nearby can outweigh that state.", "The rest of the states lies in shells that aren't named, such as most elements' outer s, or in no orbital, as between the atoms. Most metals' empty p shells aren't projected on, so their neighbours' counts and shares take in part of that weight.", "The d shell of La is wide enough to take in part of the neighbours' states, so its weight in the filled states can be too high.", "The f shell of La is empty in the free atom, so its count is mixed in from other states, and its weight in the filled states depends much on the projection.", "r²SCAN puts the empty f levels of La too low, so their share of the lowest empty states can be too high.", "These states are calculated without spin–orbit coupling, which would split Ta 5d.", "The remaining notes are on the crystal's structure and ground state.", "In a wide-gap oxide of Ti, V, Nb, Ta, Mo or W, the gap in r²SCAN is typically 0 to 15% below the measured edge of absorption, by our tests."], "structure": {"cell": {"a": 7.67, "b": 5.576, "c": 7.82, "beta": 101.42}, "sites": [["La", "4e", 0.1553, 0.2274, 0.4028], ["Ta", "4e", 0.3329, 0.7346, 0.1978], ["O", "4e", 0.1183, 0.5172, 0.1687], ["O", "4e", 0.165, -0.0099, 0.1368], ["O", "4e", 0.332, 0.6663, 0.948], ["O", "4e", 0.4473, 0.0833, 0.7894]], "relaxed_in": "r²SCAN", "starting_structure": "a measured one from the Crystallography Open Database"}, "values": {"filled_shells": {"La 5d": {"electrons_per_atom": 1.1, "centre_eV": -2.41, "lower_mark_eV": -4.0, "upper_mark_eV": -0.7}, "La 4f": {"electrons_per_atom": 0.2, "centre_eV": -1.31, "lower_mark_eV": -3.1, "upper_mark_eV": -0.3}, "Ta 5d": {"electrons_per_atom": 2.3, "centre_eV": -3.4, "lower_mark_eV": -4.5, "upper_mark_eV": -1.7}, "O 2p": {"electrons_per_atom": 4.8, "centre_eV": -1.89, "lower_mark_eV": -4.1, "upper_mark_eV": -0.4}}, "shares_within_0.3_eV_of_the_valence_band_top_percent": {"O 2p": 93, "La 5d": 2, "La 4f": 1, "Ta 5d": 1, "the rest": 3}, "shares_within_0.3_eV_of_the_conduction_band_bottom_percent": {"Ta 5d": 80, "O 2p": 10, "La 4f": 4, "La 5d": 4, "the rest": 2}, "shares_of_the_highest_filled_state_percent": {"O 2p": 94, "La 5d": 1, "La 4f": 1, "Ta 5d": 1, "the rest": 3}, "shares_of_the_lowest_empty_state_percent": {"Ta 5d": 83, "O 2p": 7, "La 4f": 7, "La 5d": 2, "the rest": 2}}, "ground_state": {"method": "r²SCAN", "program": "our DFT code", "energy_above_hull_meV_per_atom": 0, "magnetic_order": "none"}, "run_times": {"this_property": ["Our DFT code, r²SCAN single point with density of states (24 atoms, 80 k-points, 640-point k-mesh for the density of states): 70 s on 16 vCPUs (AMD EPYC)."]}}